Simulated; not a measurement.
{"formula": "FeRu3Al4", "space_group": "I4/mmm", "property": "magnetic ground state among collinear orders", "method": {"name": "r²SCAN", "program": "dft", "known_error": "On metals of V to Ni other than oxides and halides in our tests, it told rightly whether a magnet has a net moment or is an antiferromagnet in 82 of 96, made strong magnets' net moments 14% too large on average, and gave moments to 13 of 22 that have no magnetic order. Its competing phases and elements may have used any of our builds. Put on one zero, their energies agreed within 0.13 meV per atom in nine of ten, but about one magnetic run in fifty ended in another state."}, "notes": ["The moments are spins alone, and a site's is that within a sphere whose radius is about 0.4 of its atom's shortest bond.", "A label such as Ru2 counts that element's sites, in the structure's order.", "r²SCAN puts the magnetic metals Cr, Fe and Co too low in energy beside many of their compounds, so one that has been made can seem unstable, most of all where that element is among its competing phases.", "Plain r²SCAN's moments in the antiferromagnetic metals that we tested were about right where the measured ones are large, but 1 to 2 μB too high where those are about 2 μB or less. Plain r²SCAN also gives moments, small or large, to many metals that have no magnetic order."], "caution": "Some of these results are doubtful; see the notes after them.", "structure": {"cell": {"a": 4.266, "c": 11.595}, "sites": [["Fe", "2a", 0, 0, 0], ["Ru", "2b", 0, 0, 0.5], ["Ru", "4e", 0, 0, 0.2436], ["Al", "8g", 0, 0.5, 0.1274]], "relaxed_in": "r²SCAN", "starting_structure": "a calculated one from the Alexandria database"}, "values": {"magnetic_order": "antiferromagnetic", "kind_of_order_is_decided_in_this_method": true, "net_moment_μB_per_formula_unit": 0.0, "site_moments_μB": {"Fe": [2.52, -2.52], "Ru2": [0.13, -0.13]}, "list_of_orders": [{"order": "the ground state's order (spins opposed in half of the Fe–Fe pairs at 4.26 Å and half at 6.53 Å)", "energy_meV_per_magnetic_atom": -109}, {"order": "spins opposed in none of the Fe–Fe pairs at 4.26 Å and all at 6.53 Å", "energy_meV_per_magnetic_atom": -24}, {"order": "parallel spins", "energy_meV_per_magnetic_atom": 0}, {"order": "spins opposed in all of the Fe–Fe pairs at 4.26 Å and half at 6.53 Å", "energy_meV_per_magnetic_atom": 11.1}]}, "ground_state": {"method": "r²SCAN", "program": "dft", "energy_above_hull_meV_per_atom": 35}, "notes_on_the_results": {"notes": ["By their coarse meshes of k-points, the list's energies can be several meV off.", "Spins are opposed in half of the Fe–Fe pairs at 4.27 Å and in all at 6.03 Å. The spins form alternating (101) layers, 4.0 Å apart.", "This is the lowest state found from five collinear starts. The list's distances and energies, per Fe, are from rougher runs with fewer k-points, on the structure relaxed from parallel spins. With the two compared states relaxed and with the full k-points, this state lies 112 meV per Fe below parallel spins. The list leaves out the state without moments, which lies at +759."]}}